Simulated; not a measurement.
{"step": "CH3CCH* → CH3CC* + H*", "covered_by": "Al(CH3)*, 5 in the cell, or 5.3 a nm²", "face": "NiAl(110)", "about": "Part of a network of reactions for the thermal atomic layer deposition of NiAl on itself. The slab was cut from the crystal at rev-vdW-DF2's lattice (a = 2.881 Å), and is 6.2 Å thick, with its lowest 50% of atoms held and Al and Ni outermost. In rev-vdW-DF2 it had the lowest surface energy of 8 endings of 5 low-index faces that aren't polar, each in its smallest cell, at chemical potentials midway between those of the film's equilibria with its two neighbouring solids. In rev-vdW-DF2's tests of this slab with Cl, CO and an adatom, a finer k-mesh than the energies' moved an energy of adsorption by up to 0.02 eV (1.2%), a wider cell (where the site was the same) by 0.01 eV (1.1%), and more held layers by 0.04 eV (2.9%), where the percentages are of those energies' mean size.", "method": "Plane-wave PAW DFT in our DFT code. rev-vdW-DF2 made the structures and vibrations, from starts that learned potentials proposed, and r²SCAN+rVV10, optB88-vdW and RPBE are single points on those structures. optB88-vdW is close kin to rev-vdW-DF2, so their agreement shows little. RPBE has no dispersion, so it binds large fragments too weakly, to the slab and to each other. A star marks what is adsorbed. Energies are electronic, with no zero-point energy unless they say so. PET-MAD ran with D3 dispersion. The slab is Al32Ni32, with its lowest 32 atoms held, in a cell of 0.94 nm² by 25 Å, with a dipole correction. Its k-mesh is 2×2 shifted for structures and 3×3 for energies, which are extrapolated from a Gaussian smearing of 0.2 eV. Each energy had a search for lower electronic states. rev-vdW-DF2's also tested for a magnet, and the other methods have spin only where it found one. In a bond or a structure the slab's atoms are marked (s) and the layer's (l), and z is from the slab's highest atom under the layer alone. Atoms count as bonded within 1.22 times the sum of their covalent radii plus 0.1 Å, and hollows of different stacking aren't told apart. Wavenumbers are with the slab held still, so by the reduced mass the stretch of a bond to one of its atoms is too low, by up to about half where that atom is much the lighter. The layer is held still too, so the stretch of a heavy atom's bond to one of its light atoms can be several times too low. The layer's copies are spectators, and whatever the equation names is added to them. Every structure has that same count, which stay whole on the slab but are arranged anew, and its energy is taken against the layer alone, as its own search arranged it, which needn't be the lowest way. What is added can squeeze the spectators into the rest of a small cell, which can cost more than on a wide face at this coverage. Only a metal atom that is added, bare or in a complex, may bond to spectators, and not if one of its ligands is their like. Any other bond to one counts as another species, and so as another step. Whether such a layer would form, or last at a process's temperature, isn't tested here. Each reactant and product is at its lowest found, in a cell of its own with the whole layer.", "the_layer_alone_in_rev-vdW-DF2": {"copies_by_their_bonds": {"Al to 2 Al and 2 Ni": 5}, "contacts_of_bonding_length_between_copies": {"Al–Al": 2}}, "search": "The learned potential PET-MAD began 18 scans and 40 guesses with the bonds half made, tried tops in 112 further arrangements of the spectators, and refined the lowest. DFT tried 3 of its lowest paths, and a lower one may exist. Moves between sites, of the spectators too, are taken to be faster than the step.", "known_errors": ["Against 15 barriers of small molecules on Ru, Rh, Ir and NiAl, derived from measurements (three are those of functionals that match molecular beams, one of them RPBE), the mean absolute error was 0.41 eV (46% of the mean size) in rev-vdW-DF2, 0.50 (55%) in r²SCAN+rVV10, 0.35 (39%) in optB88-vdW and 0.16 (18%) in RPBE. On average rev-vdW-DF2 put the 7 from the gas 0.56 eV (77%) too low, the 5 splittings on the surface 0.29 eV (31%) too low and the 3 recombinations 0.28 eV (22%) too high. In rev-vdW-DF2, 29 differences between them of over 0.2 eV (0.87 on average) were 58% off, and 86% had the right sign. So rev-vdW-DF2 missed our pass mark (0.2 eV and 25%, with differences under 50% off and 85% right in sign). RPBE met it. Trends between faces are barely tested. No measured case had a halogen, a precursor or a large ligand, or was on Mo or a silicide.", "That check is of clean faces. Among spectators only two values were checked, water's binding among O on Ru and CO's barrier to burning among O on Rh (with 0.44 of a layer, against the measured 0.5), and the mean absolute error was 0.18 eV (20% of the mean size) in rev-vdW-DF2, 0.33 (37%) in r²SCAN+rVV10, 0.18 (21%) in optB88-vdW and 0.27 (30%) in RPBE. These are too few for a pass.", "A lower arrangement may exist. A fragment that is no step's reactant has seldom had such a start.", "Of 161 random states and tops on covered faces, a search twice as long from another seed found one lower by over 0.1 eV for 29 (18%), by 1.12 eV at most, and only a higher one for 25. It found one for 1 of the 2 that had none.", "In 14 random cases with no spin in the narrower cells, VASP's r²SCAN+rVV10 gave the saddles' heights over their two ends within 0.008 eV of this program's on average (1.0% of their mean size), and 0.04 eV at worst."], "outcome": "The top is a saddle that was converged on DFT's forces, with a negative curvature along its mode. DFT relaxations from its two sides gave the structures before and after it. Those could stop at 0.05 eV/Å, so either may be a shelf and no true minimum.", "top_above_the_reactants_eV": {"covered": {"rev-vdW-DF2": 1.69, "r²SCAN+rVV10": 1.57, "optB88-vdW": 1.81, "RPBE": 1.67, "range": "0.24 eV, 14% of their mean size (0.24 eV without RPBE)"}, "clean": {"rev-vdW-DF2": 1.33, "r²SCAN+rVV10": 1.31, "optB88-vdW": 1.42, "RPBE": 1.35}}, "top_above_the_free_molecule_eV": {"covered": {"rev-vdW-DF2": -0.08, "r²SCAN+rVV10": -0.38, "optB88-vdW": 0.05, "RPBE": 1.14, "range": "1.52 eV, 368% of their mean size (0.43 eV without RPBE)", "signs": "differ"}, "clean": {"rev-vdW-DF2": -0.67, "r²SCAN+rVV10": -0.98, "optB88-vdW": -0.51, "RPBE": 0.22}}, "top_above_the_products_eV": {"covered": {"rev-vdW-DF2": 1.25, "r²SCAN+rVV10": 1.26, "optB88-vdW": 1.27, "RPBE": 1.34, "range": "0.09 eV, 7% of their mean size (0.02 eV without RPBE)"}, "clean": {"rev-vdW-DF2": 0.94, "r²SCAN+rVV10": 0.98, "optB88-vdW": 1.0, "RPBE": 0.85}}, "reaction_energy_eV": {"covered": {"rev-vdW-DF2": 0.44, "r²SCAN+rVV10": 0.31, "optB88-vdW": 0.55, "RPBE": 0.33, "range": "0.24 eV, 59% of their mean size (0.24 eV without RPBE)", "signs": "agree"}, "clean": {"rev-vdW-DF2": 0.39, "r²SCAN+rVV10": 0.33, "optB88-vdW": 0.42, "RPBE": 0.5}}, "rise_of_the_top_from_the_clean_face_eV": {"rev-vdW-DF2": 0.6, "r²SCAN+rVV10": 0.6, "optB88-vdW": 0.56, "RPBE": 0.92, "range": "0.36 eV, 54% of their mean size (0.04 eV without RPBE)", "signs": "agree"}, "rates": {"about": "By transition-state theory, at kT/h over the highest in free energy of the top and the two sides, with no tunnelling, diffusion or count of equivalent paths. Where two fragments meet, a constant is per site, and is to be multiplied by both coverages. The adsorbate's atoms vibrate harmonically on a rigid slab, with imaginary modes and those under 50 cm⁻¹ raised to that, which understates the entropy of what is loosely bound. They leave out the layer's own vibrations and the entropy of its arrangements.", "°C": [200, 300, 400], "forward": {"rev-vdW-DF2_zero_point_change_to_the_top_eV": -0.18, "rev-vdW-DF2_prefactor_over_the_top_at_300_°C_per_s": "7.9e+13", "log10_rate_constant_per_s": {"rev-vdW-DF2": [-2.4, 0.6, 2.7], "r²SCAN+rVV10": [-1.1, 1.6, 3.6], "optB88-vdW": [-3.7, -0.5, 1.8], "RPBE": [-2.2, 0.7, 2.8], "range": [2.6, 2.1, 1.8], "range_without_RPBE": [2.6, 2.1, 1.8]}}, "backward": {"rev-vdW-DF2_zero_point_change_to_the_top_eV": -0.02, "rev-vdW-DF2_prefactor_over_the_top_at_300_°C_per_s": "1.2e+13", "log10_rate_constant_per_s": {"rev-vdW-DF2": [-0.1, 2.3, 3.9], "r²SCAN+rVV10": [-0.2, 2.2, 3.8], "optB88-vdW": [-0.3, 2.1, 3.8], "RPBE": [-1.1, 1.4, 3.2], "range": [1.0, 0.9, 0.7], "range_without_RPBE": [0.2, 0.2, 0.1]}}, "from_the_gas": {"about": "Of an ideal gas that is trapped at every collision, and then either leaves or takes this step, on 15 sites a nm². It assumes a free way to where the path begins, which may be a ready hole in the layer, so the real chance may be orders of magnitude lower.", "collisions_per_site_and_s_at_10_Pa": [13000.0, 12000.0, 11000.0], "log10_chance_per_collision_if_the_way_in_is_free": {"rev-vdW-DF2": [-1.9, -2.1, -2.2], "r²SCAN+rVV10": [0.0, -0.1, -0.3], "optB88-vdW": [-3.2, -3.2, -3.1], "RPBE": [-14.9, -12.8, -11.3], "range": [14.9, 12.7, 11.0], "range_without_RPBE": [3.2, 3.1, 2.8]}}}, "in_rev-vdW-DF2": {"apart": {"CH3CCH*": "C to 1 Al and 2 Ni (×2)", "CH3CC*": "C to 2 Al and 2 Ni; C to 1 Ni", "H*": "H to 2 Ni"}, "along_the_path": {"before": {"eV_against_the_top_on_the_structures_mesh": -1.11, "parting_C1–H2_Å": 1.11, "bonded": "C to 2 Al and 1 Ni (×2)"}, "top": {"eV_against_the_top_on_the_structures_mesh": 0.0, "parting_C1–H2_Å": 1.56, "bonded": "C to 2 Al and 2 Ni; H to 1 Ni; C to 1 Ni"}, "after": {"eV_against_the_top_on_the_structures_mesh": -0.83, "parting_C1–H2_Å": 2.92, "bonded": "C to 2 Al and 2 Ni; H to 2 Ni; C to 1 Ni"}}, "at_the_top": {"bonds_to_the_slab_Å": {"C1–Ni(s)": [1.85, 2.12], "C1–Al(s)": [2.23, 2.4], "H2–Ni(s)": [1.52], "C3–Ni(s)": [1.96]}, "own_bonds_Å": {"C1–C3": 1.31, "C3–C4": 1.47, "C4–H5": 1.1, "C4–H6": 1.1, "C4–H7": 1.1}, "bader_charge_e": -0.91, "bader_charges_e": {"C1": -0.83, "H2": -0.02, "C3": -0.22, "C4": 0.06, "H5": 0.04, "H6": 0.03, "H7": 0.03}, "work_function_eV": {"the_layer_alone": 4.17, "with_it": 3.9}, "wavenumbers_cm-1": "813i 74 139 155 171 286 297 322 340 497 939 978 1004 1336 1394 1407 1705 1775 2909 2970 2999", "to_the_nearest_spectators_Å": ["H5–H(l) 2.33", "H7–H(l) 2.35", "H7–Al(l) 3.76"], "structure_Å": "C1 0.00 0.00 1.01; H2 1.05 1.06 1.45; C3 -0.60 -0.93 1.71; C4 -0.90 -1.45 3.04; H5 -1.99 -1.56 3.17; H6 -0.50 -0.81 3.85; H7 -0.48 -2.47 3.15; Al(s) -1.63 1.01 -0.13; Al(s) 1.59 -1.29 -0.23; Ni(s) 0.96 1.18 -0.06; Ni(s) -0.94 -1.51 -0.14; H(l) -3.54 -0.07 4.07; H(l) 1.69 -2.66 4.01; Al(l) 1.92 -5.03 1.82"}}, "doubts": ["The barrier to getting through the layer from the gas has no estimate here, and may be what limits this step."], "run_times": ["a search for a fragment's layers with the learned potential PET-MAD (119 atoms): 1,716 s on 16 vCPUs (AMD EPYC).", "anneals by molecular dynamics, and relaxations with a learned potential, and not DFT (89 atoms): 105 s on one shared H100.", "relaxations with a learned potential, and not DFT (89 atoms): 1 s on one shared H100.", "rev-vdW-DF2 relaxation of a slab in our DFT code, 5 runs (89 atoms): 74 to 135 s each on 16 vCPUs (AMD EPYC).", "rev-vdW-DF2 single point on a slab in our DFT code, with a search for lower electronic states, 3 runs (89 to 96 atoms): 42 to 393 s each on 16 vCPUs (AMD EPYC, Intel Xeon).", "a search for a fragment's poses with the learned potential PET-MAD (71 atoms): 224 s on 16 vCPUs (AMD EPYC).", "a search for a step's saddles with the learned potential PET-MAD, 2 runs (71 to 96 atoms): 467 to 1,755 s each on 16 vCPUs (AMD EPYC).", "a search for a fragment's poses among spectators with the learned potential PET-MAD (96 atoms): 447 s on 16 vCPUs (AMD EPYC).", "rev-vdW-DF2 search for a saddle and its ends in our DFT code, with the learned potential PET-MAD choosing the steps (96 atoms): 576 s on 16 vCPUs (AMD EPYC).", "r²SCAN+rVV10 single point on a slab in our DFT code, with a search for lower electronic states, 2 runs (89 to 96 atoms): 118 to 240 s each on 16 vCPUs (AMD EPYC, Intel Xeon).", "optB88-vdW single point on a slab in our DFT code, with a search for lower electronic states, 2 runs (89 to 96 atoms): 50 to 54 s each on 16 vCPUs (AMD EPYC).", "RPBE single point on a slab in our DFT code, with a search for lower electronic states, 2 runs (89 to 96 atoms): 21 to 38 s each on 16 vCPUs (AMD EPYC).", "rev-vdW-DF2 force constants of an adsorbate by finite differences in our DFT code, 2 runs (96 atoms): 501 to 887 s each on 16 vCPUs (Intel Xeon)."]}